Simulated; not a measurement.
{"formula": "LiBaCoH6", "space_group": "P312", "property": "effective masses", "method": {"name": "r²SCAN without spin–orbit coupling or phonons, as the bare bands' conductivity masses, averaged over each edge's carriers at 300 K", "program": "The DFT code and BoltzTraP2 26.3.1"}, "notes": ["A carrier's mass is the harmonic mean over directions.", "The distance to the next band is the least at one k-point, among the states within 0.1 eV of the edge.", "Coordinates of k are in the reciprocal axes of the conventional cell.", "The remaining notes are on the crystal's structure and ground state.", "The gap in r²SCAN is typically 20 to 30% too narrow, by our tests."], "caution": "Some of these results are doubtful; see the notes after them.", "values": {"electron_mass_mₑ": 1.9, "electron_masses_by_direction_mₑ": {"in the ab plane": 2.8, "along c": 1.2}, "electron_density_of_states_mass_mₑ": 5.1, "effective_density_of_conduction_states_at_300_K_per_cm3": 2.9e+20, "conduction_bottom_at": "L", "distance_to_the_next_conduction_band_eV": 1.89, "hole_mass_mₑ": 14, "hole_masses_by_direction_mₑ": {"in the ab plane": 42, "along c": 5.8}, "hole_density_of_states_mass_mₑ": 24, "effective_density_of_valence_states_at_300_K_per_cm3": 2.9e+21, "valence_top_at": "near k = (0.33, 0.33, 0.07)", "distance_to_the_next_valence_band_eV": 0.0}, "structure": {"cell": {"a": 4.832, "c": 4.978}, "sites": [["Li", "1a", 0, 0, 0], ["Ba", "1d", "1/3", "2/3", 0.5], ["Co", "1e", "2/3", "1/3", 0], ["H", "6l", 0.3935, 0.1003, 0.8183]], "relaxed_in": "r²SCAN", "starting_structure": "a calculated one from the Alexandria database"}, "ground_state": {"method": "r²SCAN", "program": "dft", "energy_above_hull_meV_per_atom": 59, "magnetic_order": "none"}, "notes_on_the_results": {"notes": ["HSE06 puts the valence top near k = (0, 0, 0.22), so the holes' masses may differ from these.", "The gap of these bands, 1.87 eV, is well under HSE06's with spin–orbit coupling, 3.27, but HSE06 can overstate the gaps of such compounds, so either may be the nearer."], "on_the_method": {"known_error": "We have no test on bands as narrow as its holes', whose masses depend strongly on the functional, and whose real carriers often hop as small polarons."}}, "run_times": {"this_property": ["r²SCAN single point with band energies, 3 runs (9 atoms, 5×5×5 k-mesh): from 6 s (bands at 1 k-point) to 16 s (bands at 88 k-points) on 4 vCPUs (Intel Xeon), summing to 35 s.", "r²SCAN single point with band energies, 3 runs (9 atoms, 5×5×5 k-mesh): from 4 s (bands at 320 k-points) to 8 s (bands at 268 k-points) on 16 vCPUs, summing to 19 s.", "BoltzTraP2, band interpolation and Boltzmann transport (9 atoms, 4 bands, 372 irreducible k-points): 10 s on 4 vCPUs (Intel Xeon).", "Together these used 8.1 vCPU-minutes."]}}